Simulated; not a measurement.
{"formula": "CsYTe2", "space_group": "R-3m", "property": "band gap under pressure", "method": {"name": "r²SCAN+rVV10, from cells of slightly less and more volume with the shape and atoms relaxed, at 0 K", "program": "dft", "known_error": "In our tests of r²SCAN on nine mostly stiff crystals without moments, the gap's dE/d ln V was on average 1.0 eV from the measured one and its dE/dP 7 meV per GPa, though a soft crystal's error per GPa can be many times that."}, "notes": ["The slopes leave out spin–orbit coupling, which can change them.", "The remaining notes are on the crystal's structure and ground state.", "The gap in r²SCAN+rVV10 is typically 20 to 30% too narrow, by our tests.", "With spin–orbit coupling a gap in r²SCAN+rVV10 is usually too narrow, so it needn't be nearer the real one than the gap without."], "structure": {"cell": {"a": 4.504, "c": 26.566}, "sites": [["Cs", "3a", 0, 0, 0], ["Y", "3b", 0, 0, 0.5], ["Te", "6c", 0, 0, 0.2305]], "relaxed_in": "r²SCAN+rVV10", "starting_structure": "a calculated one from the Alexandria database"}, "values": {"gap_slope_with_pressure_meV_per_GPa": -85.8, "gap_slope_with_log_volume_eV": 2.66, "least_direct_gap_slope_with_log_volume_eV": 1.18, "hydrostatic_bulk_modulus_GPa": 31.0}, "ground_state": {"method": "r²SCAN+rVV10", "program": "dft", "energy_above_hull_meV_per_atom": 0, "band_gap_eV": 1.56, "band_gap_with_spin_orbit_eV": 1.28, "magnetic_order": "none"}, "notes_on_the_results": {"notes": ["With 2% less and more volume (steps of 0.02 in ln V), and the shape and atoms relaxed, the pressure changes by +0.65 and −0.59 GPa, which is a bulk modulus of 31.0 GPa. Each 1% of volume changes a by 0.36% and c by 0.28%.", "The r²SCAN+rVV10 gap changes by −56 meV when squeezed and by +51 meV when stretched, so dE/d ln V is 2.66 eV and dE/dP is −85.8 meV per GPa.", "The least direct gap changes by −27 meV when squeezed and by +20 meV when stretched, so its dE/d ln V is 1.18 eV and its dE/dP is −38.1 meV per GPa."]}, "run_times": {"this_property": ["r²SCAN+rVV10 relaxation in a fixed cell, 5 runs (4 atoms, 256 k-points): from 9 s (1 step) to 24 s (3 steps) on 4 vCPUs, summing to 74 s.", "r²SCAN+rVV10 single point with band energies, 3 runs (4 atoms, bands at 39 k-points): from 6 s to 9 s (both of those: 64 k-points) on 4 vCPUs, summing to 21 s.", "Together these used 6.3 vCPU-minutes."]}}